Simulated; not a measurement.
{"formula": "Mg4Pt2Au3", "space_group": "C2/m", "property": "plasma frequency and Fermi velocity", "method": {"name": "r²SCAN", "program": "The DFT code and BoltzTraP2 26.3.1", "known_error": "In our tests on 28 metals, its plasma frequencies missed the measured ones by 13% in the median and were mostly too high, most of all in the magnets Fe and FeSn, at 1.7 and 2.6 times the measured."}, "notes": ["BoltzTraP2 interpolated the bands from 1024 irreducible k-points. The sums over the Fermi surface are at 300 K, without spin–orbit coupling. The plasma frequency is Drude's, unscreened. All electrons are taken to have one mean free path λ, which isn't calculated. Correlations that make electrons heavier are left out."], "values": {"plasma_frequency_eV": 6.18, "rms_fermi_velocity_1e5_m_per_s": 9.99, "resistivity_times_mean_free_path_1e-16_ohm_m2": 13.5, "lowest_plasma_frequency_eV": 5.78, "highest_plasma_frequency_eV": 6.56, "resistivity_times_mean_free_path_along_best_axis_1e-16_ohm_m2": 12.2, "resistivity_times_mean_free_path_along_worst_axis_1e-16_ohm_m2": 14.7}, "structure": {"cell": {"a": 8.599, "b": 4.115, "c": 8.612, "beta": 102.11}, "sites": [["Mg", "4i", 0.0163, 0, 0.3316], ["Mg", "4i", 0.3365, 0, 0.1105], ["Pt", "4i", 0.3265, 0, 0.7879], ["Au", "2a", 0, 0, 0], ["Au", "4i", 0.3375, 0, 0.4316]], "relaxed_in": "r²SCAN", "starting_structure": "a calculated one from the Alexandria database"}, "ground_state": {"method": "r²SCAN", "program": "dft", "energy_above_hull_meV_per_atom": 47, "magnetic_order": "none"}, "notes_on_the_results": {"notes": ["The plasma frequency is 6.56 eV normal to the bc plane, 6.16 along b and 5.78 along c, with a root mean square of 6.18. On their own k-mesh, these sums have 0.24 states per eV and atom at the Fermi level.", "The resistivity times λ is 12.2 × 10⁻¹⁶ Ω m² normal to the bc plane, 13.7 along b and 14.7 along c, with a harmonic mean of 13.5."]}, "run_times": {"this_property": ["r²SCAN single point with band energies, 5 runs (9 atoms, 300 k-points): from 9 s (bands at 148 k-points) to 26 s (bands at 1,024 k-points) on 16 vCPUs (AMD EPYC), summing to 82 s.", "BoltzTraP2, band interpolation and Boltzmann transport, 3 runs (9 atoms, 5 bands): from 11 s (390 irreducible k-points) to 17 s (1,024 irreducible k-points) on 4 vCPUs (Intel Xeon), summing to 41 s.", "Together these used 25 vCPU-minutes."]}}